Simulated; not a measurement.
{"material": "amorphous Si₈₇Sr₁₃ oxide", "family": "silicate glasses and oxynitrides", "design": {"base": "Si", "second": "Sr", "second_percent": 13, "third": null, "third_percent": 0, "fourth": null, "fourth_percent": 0, "nitrogen": 0}, "nominal_atomic_percent": {"O": 65.16, "Si": 30.31, "Sr": 4.53}, "method": "One cell of this glass, which learned potentials quenched from the melt and DFT then relaxed. One cell's values scatter about the glass's. Springs kept the hot anions from pairing. So fast a quench leaves more disorder than a real glass has, and the composition may really crystallise or unmix. VASP then calculated the cells in r²SCAN+rVV10 at one k-point, without spin. A cell counts as relaxed if no force is over 0.15 eV/Å. A learned potential proposes how the ions follow a strain or a field, and directions in which it slides are pinned. That can leave one cell's modulus a fifth too high. The moduli are Voigt's averages, an upper bound. Neighbours are counted within 1.32 times the cation's usual distance to its three nearest anions, and their means are over the cations. The mean bond length averages each kind of bond's median. The formation energy is from the elements' crystals and molecules, whose runs had their own cutoff and k-meshes, with no correction. The electrons' responses are plain r²SCAN's. The spectrum is of independent electrons on a finer mesh, with the empty bands raised by HSE06's shift. Tauc's line is fitted where α is 30,000 to 200,000 per cm, and no gap is given where it ends well below the cells' lowest transitions. The index is at 633 nm, from ε∞ in a finite field, with that spectrum's dispersion.", "check_against_measurements": {"summary": "Against measurements on dense films and bulk glasses of oxides and oxynitrides, this method's mean error, and its root-mean-square error in a change, were: density 1% low and 5% (45 cases); Young's modulus 18% low and 21% (29 cases); index 1% high and 3% (34 cases); dielectric constant κ 3% low and 37% (76 cases); Tauc gap 13% low and 23% (31 cases, and 1 with no value). Over amorphous materials of all sorts, they were 1% high and 2% for 50 bond lengths, and 1% high and 13% for 53 coordination numbers. No formation energy or thermal conductivity was compared.", "properties": {"density": {"bar": "met", "least_change_taken_as_resolved": "12%"}, "Young's modulus": {"bar": "missed, with an error in a change of 21% (23% among films), against a bar of 11% and 64% for predicting no change", "least_change_taken_as_resolved": "26%"}, "refractive index": {"bar": "missed, with an error in a change of 4.1% among films, against a bar of 3.5% and 19% for predicting no change", "least_change_taken_as_resolved": "7%"}, "dielectric constant κ": {"bar": "missed, with an error in a change of 37% (45% among films), against a bar of 15% and 90% for predicting no change", "least_change_taken_as_resolved": "57%"}, "Tauc gap": {"bar": "missed, with an error in a change of 23%, against a bar of 9% and 39% for predicting no change", "least_change_taken_as_resolved": "26%"}, "mean bond length": {"bar": "missed, with an error in a change of 2.7% among films, against a bar of 2% and 22% for predicting no change", "least_change_taken_as_resolved": "4%"}, "mean coordination number": {"bar": "missed, with an error in a change of 13% (15% among films), against a bar of 10% and 69% for predicting no change", "least_change_taken_as_resolved": "17%"}}}, "atoms_in_the_cell": {"O": 65, "Si": 30, "Sr": 5}, "density_g_per_cm3": 2.682, "youngs_modulus_gpa": 78.997, "mean_coordination": 4.343, "mean_bond_length_angstrom": 1.817, "formation_energy_ev_per_atom": -3.032, "static_dielectric_constant": 5.708, "refractive_index": 1.529, "tauc_gap_ev": 6.797, "bulk_modulus_gpa": 52.921, "shear_modulus_gpa": 31.568, "electronic_dielectric_constant": 2.309, "hse06_gap_between_levels_at_gamma_ev": 5.751, "failures": [], "structure_from_the_learned_potential": {"cubic_cell_side_angstrom": 11.313, "positions_angstrom": {"O": [[3.438, 2.344, 7.781], [1.716, 4.016, 6.522], [0.789, 8.745, 6.541], [9.788, 3.125, 6.76], [5.677, 6.099, 1.861], [11.194, 0.105, 2.764], [2.811, 8.786, 8.369], [10.37, 4.892, 0.06], [0.413, 8.707, 9.277], [11.106, 6.764, 3.612], [5.366, 3.406, 3.559], [3.028, 6.207, 1.369], [9.318, 9.582, 7.485], [4.347, 7.95, 3.078], [8.251, 0.32, 8.67], [0.541, 2.028, 5.387], [2.911, 3.165, 4.442], [5.754, 0.993, 8.75], [3.622, 11.245, 8.249], [9.573, 7.043, 7.299], [6.401, 9.795, 8.253], [0.813, 9.009, 2.741], [10.653, 11.011, 9.399], [3.809, 2.059, 2.043], [7.012, 8.458, 3.375], [4.712, 0.226, 6.13], [9.036, 2.728, 0.748], [5.764, 7.191, 8.381], [2.755, 9.919, 5.061], [5.206, 10.184, 4.094], [1.01, 6.115, 10.375], [1.471, 6.646, 7.842], [5.52, 3.682, 0.91], [0.101, 10.06, 0.42], [5.553, 9.635, 1.458], [7.875, 5.124, 0.882], [2.141, 1.994, 0.075], [10.316, 0.533, 6.917], [8.575, 2.512, 4.49], [1.973, 4.251, 8.993], [6.484, 1.46, 2.288], [4.807, 8.826, 6.37], [3.776, 5.595, 3.771], [2.287, 11.088, 1.682], [8.307, 10.702, 3.972], [7.301, 8.103, 6.524], [9.479, 8.685, 2.554], [10.711, 5.121, 8.533], [7.959, 5.646, 8.84], [1.954, 10.62, 10.074], [4.781, 4.559, 5.848], [9.862, 4.639, 2.499], [9.302, 8.521, 5.042], [4.385, 9.549, 10.298], [5.674, 2.278, 6.719], [5.695, 4.536, 8.246], [9.804, 7.031, 10.012], [0.722, 2.16, 7.993], [6.689, 10.757, 10.684], [9.539, 5.031, 5.025], [4.382, 0.433, 0.247], [0.638, 4.413, 4.122], [7.403, 4.182, 6.251], [11.055, 7.286, 1.033], [5.883, 5.677, 10.557]], "Si": [[4.595, 1.131, 7.573], [8.452, 9.146, 3.751], [2.048, 3.092, 7.843], [8.895, 8.313, 6.589], [4.215, 4.16, 4.396], [6.77, 11.131, 9.105], [9.244, 4.233, 1.028], [3.248, 10.08, 9.252], [4.182, 6.453, 2.387], [8.779, 3.664, 5.552], [4.265, 10.119, 5.468], [6.347, 5.802, 9.009], [5.366, 2.547, 2.122], [10.943, 2.031, 6.805], [9.631, 10.995, 8.164], [6.291, 5.125, 0.724], [10.562, 5.208, 3.796], [9.463, 6.188, 8.657], [6.013, 8.478, 7.417], [0.943, 5.521, 8.858], [1.441, 3.384, 5.05], [3.045, 1.059, 0.953], [5.556, 9.058, 2.965], [5.249, 10.414, 0.073], [0.786, 10.501, 1.853], [10.86, 6.38, 11.065], [5.91, 3.858, 6.793], [1.317, 8.289, 7.964], [0.442, 10.092, 10.148], [10.897, 7.939, 2.473]], "Sr": [[2.209, 7.58, 4.802], [2.812, 4.225, 0.087], [8.994, 1.131, 2.351], [0.382, 10.631, 5.045], [6.615, 1.04, 4.687]]}}, "structure_relaxed_by_dft": {"cubic_cell_side_angstrom": 11.284, "positions_angstrom": {"O": [[3.392, 2.278, 7.874], [1.814, 4.032, 6.64], [0.778, 8.745, 6.536], [9.734, 3.19, 6.69], [5.64, 6.055, 1.796], [11.191, 0.155, 2.786], [2.814, 8.725, 8.377], [10.39, 4.918, 0.036], [0.397, 8.689, 9.262], [11.017, 6.795, 3.543], [5.356, 3.362, 3.54], [2.947, 6.119, 1.321], [9.336, 9.577, 7.431], [4.303, 7.9, 2.994], [8.247, 0.33, 8.648], [0.556, 2.117, 5.426], [2.892, 3.172, 4.447], [5.75, 0.995, 8.719], [3.639, 11.156, 8.236], [9.643, 7.028, 7.192], [6.411, 9.767, 8.242], [0.792, 9.011, 2.705], [10.659, 11.011, 9.352], [3.782, 2.113, 1.971], [6.974, 8.382, 3.365], [4.659, 0.208, 6.114], [9.161, 2.691, 0.721], [5.802, 7.156, 8.384], [2.743, 9.829, 5.048], [5.182, 10.114, 4.092], [0.954, 6.226, 10.315], [1.498, 6.629, 7.79], [5.718, 3.6, 0.907], [0.083, 10.097, 0.427], [5.561, 9.63, 1.466], [7.973, 5.092, 1.126], [2.015, 1.921, 0.084], [10.28, 0.591, 6.893], [8.559, 2.469, 4.407], [1.951, 4.242, 9.127], [6.415, 1.352, 2.283], [4.815, 8.78, 6.376], [3.758, 5.558, 3.702], [2.318, 11.054, 1.698], [8.208, 10.673, 3.977], [7.323, 8.081, 6.517], [9.408, 8.747, 2.498], [10.732, 5.1, 8.48], [7.983, 5.551, 8.612], [1.978, 10.565, 10.077], [4.748, 4.585, 5.812], [10.216, 4.471, 2.447], [9.29, 8.507, 4.983], [4.408, 9.489, 10.3], [5.565, 2.277, 6.684], [5.672, 4.51, 8.22], [9.673, 7.009, 9.9], [0.657, 2.224, 8.038], [6.692, 10.755, 10.67], [9.409, 5.033, 4.876], [4.36, 0.441, 0.208], [0.712, 4.617, 4.35], [7.329, 4.125, 6.152], [10.928, 7.343, 0.971], [6.167, 5.638, 10.54]], "Si": [[4.566, 1.112, 7.567], [8.39, 9.125, 3.732], [2.045, 3.084, 7.973], [8.917, 8.302, 6.536], [4.213, 4.148, 4.358], [6.768, 11.11, 9.083], [9.336, 4.188, 1.067], [3.266, 10.012, 9.256], [4.137, 6.396, 2.3], [8.713, 3.646, 5.453], [4.25, 10.055, 5.467], [6.402, 5.748, 8.956], [5.369, 2.515, 2.085], [10.888, 2.1, 6.812], [9.625, 10.988, 8.125], [6.394, 5.068, 0.756], [10.58, 5.226, 3.799], [9.464, 6.14, 8.522], [6.03, 8.44, 7.414], [0.982, 5.533, 8.839], [1.486, 3.46, 5.163], [3.029, 1.062, 0.925], [5.521, 9.0, 2.95], [5.253, 10.399, 0.083], [0.798, 10.515, 1.857], [10.753, 6.45, 10.965], [5.854, 3.85, 6.757], [1.315, 8.271, 7.951], [0.452, 10.084, 10.128], [10.82, 7.985, 2.424]], "Sr": [[2.169, 7.504, 4.808], [1.801, 4.182, 0.519], [8.924, 1.009, 2.249], [0.443, 10.67, 5.059], [6.564, 1.035, 4.674]]}}, "run_times": ["melt and quench on the learned potential PET-MAD-S 1.6 (with VASP's single points, to correct its pressure), 6 runs (98 to 101 atoms): 4,332 to 8,133 s each on 4 vCPUs (AMD EPYC, Intel Xeon).", "r²SCAN+rVV10 relaxation in VASP, 6 runs (98 to 101 atoms): 291 to 2,433 s each on 16 vCPUs (AMD EPYC).", "r²SCAN response to a field in VASP, 4 runs (98 to 101 atoms): 625 to 1,760 s each on 16 vCPUs (AMD EPYC, Intel Xeon).", "r²SCAN+rVV10 force constants in VASP, 4 runs (98 to 101 atoms): 450 to 749 s each on 16 vCPUs (AMD EPYC, Intel Xeon).", "r²SCAN+rVV10 elastic constants in VASP, 6 runs (98 to 101 atoms): 711 to 1,321 s each on 16 vCPUs (AMD EPYC, Intel Xeon).", "HSE06 levels in VASP, 4 runs (98 to 101 atoms): 166 to 218 s each on 16 vCPUs (AMD EPYC).", "r²SCAN optical spectrum in VASP, 4 runs (98 to 101 atoms): 502 to 785 s each on 16 vCPUs (AMD EPYC).", "r²SCAN response to a field in VASP (again, by damped steps, as the Born charges had missed their sum rule), 2 runs (98 to 101 atoms): 1,184 to 2,618 s each on 16 vCPUs (AMD EPYC, Intel Xeon)."]}